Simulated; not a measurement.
{"formula": "Ba3Cr2O8", "space_group": "C2", "property": "an insulator's onset of absorption, refractive index and limiting solar efficiency", "method": {"name": "an absorption spectrum, starting from the crystal as relaxed in r²SCAN+U (U = 1 eV on Cr)", "program": "dft", "settings": {"gap": "own", "wavelength": 589, "thickness": 500}, "run_in": "r²SCAN+U", "by_quantity": ["optical gap: r²SCAN+U with independent particles and r²SCAN+U's gap, where absorption reaches 1 per μm", "birefringence: r²SCAN+U with independent particles and r²SCAN+U's gap, at long wavelengths; in size", "electronic permittivity: r²SCAN+U with independent particles and r²SCAN+U's gap; a mean over directions", "refractive index: r²SCAN+U with independent particles and r²SCAN+U's gap, at long wavelengths; a mean over directions"], "in_general": "Direct transitions are summed as independent particles, usually on r²SCAN's bands, and all are moved by one shift, to the chosen method's least direct gap. Excitons, local fields, phonons and spin–orbit coupling are left out. Abbe numbers are typically a quarter too high, and absorption near the edge is often only half the measured. The DFT code gives the shifted dielectric function and the gap's transitions, from few k-points, since it interpolates by k·p theory. Our own scripts work out the absorption, indices, Kane energy and a film's limiting efficiency under NREL's ASTM G173 spectrum."}, "notes": ["In a magnet one shift for all transitions is crude, and those within an ion's own shell, which colour many such crystals, are missing."], "structure": {"cell": {"a": 9.949, "b": 5.754, "c": 7.851, "beta": 114.82}, "sites": [["Ba", "2a", 0, 0, 0], ["Ba", "4c", 0.2057, 0.9772, 0.6178], ["Cr", "4c", 0.0931, 0.4771, 0.7795], ["O", "4c", 0.0116, 0.721, 0.2986], ["O", "4c", 0.017, 0.239, 0.3077], ["O", "4c", 0.1705, 0.4456, 0.0142], ["O", "4c", 0.2262, 0.4837, 0.6964]], "relaxed_in": "r²SCAN+U (U = 1 eV on Cr)", "starting_structure": "a measured one from the Crystallography Open Database"}, "values": {"photon_energy_at_which_absorption_reaches_1_per_μm_in_eV": 0.62, "height_of_the_onset_of_absorption_above_the_band_gap_in_eV": 0.06, "Kane_energy_of_the_transition_across_the_least_direct_gap_in_eV": 0.01, "spread_of_the_onset_of_absorption_between_polarisations_in_eV": 0.07, "absorption_coefficient_at_589_nm_in_per_μm": 0.91, "limiting_solar_efficiency_of_a_film_500_nm_thick_in_%": 6.5, "refractive_index_at_589_nm": 2.29, "refractive_index_at_589_nm_if_that_lies_below_the_direct_gap": null, "long-wave_refractive_index_by_independent_particles": 2.27, "electronic_permittivity_by_independent_particles": 5.14, "birefringence_at_589_nm": 0.127, "birefringence_at_589_nm_if_that_lies_below_the_direct_gap": null, "long-wave_birefringence_by_independent_particles": 0.077, "Abbe_number": null}, "notes_on_the_results": {"notes": ["Optical spectrum by independent particles, in the DFT code with r²SCAN+U, without excitons, local fields, phonons or spin–orbit coupling. The least direct gap is the same as in r²SCAN+U, 0.59 eV. The band gap in r²SCAN+U is 0.56 eV, and without phonons nothing is absorbed between the two.", "The transition across r²SCAN+U's least direct gap, at the zone-boundary point k = (0.5, 0.5, 0), is weak: its Kane energy 2|p|²/m is 0.01 eV, as a mean over polarisations. No transition at that point up to 3.0 eV higher has a mean Kane energy of 1 eV.", "Averaged over polarisations, absorption reaches 1 per μm (10⁴ cm⁻¹) at 0.62 eV, which is 0.06 eV above the band gap of 0.56 eV, and 10 per μm at 0.82 eV. At 589 nm (2.10 eV) it is 0.91 per μm.", "The polarisations' onsets lie close together: their spread, from where one reaches 1 per μm to where all do, is 0.07 eV.", "Up to 8 eV, the mean ε₂ has 6 peaks, of which the lowest in energy and the most prominent are 2.5 at 0.8 eV, 2.0 at 3.4 eV, 5.0 at 5.7 eV and 5.6 at 7.3 eV.", "With the ions held, the mean permittivity is 5.14 in the static limit, for a long-wave index of 2.27 and a birefringence of 0.077. At 589 nm the mean refractive index is 2.29 (2.23 along b, 2.28 at 23° from a and 2.35 at 48° from c), with a birefringence of 0.127. That photon's energy lies above the direct gap, so the index there is the real part of a complex one, and can change fast with the wavelength. The mean index rises by 0.0059 from 656 to 486 nm, for an Abbe number of 216.8, which doesn't count, since the crystal absorbs at or near those wavelengths.", "Sunlight (AM1.5G) offers 64.6 mA/cm² above the band gap of 0.56 eV, of which a film 500 nm thick on a mirror, with no reflection at its front, absorbs 26.3. With only the radiative loss of a perfect absorber with that gap, the film's efficiency would be 6.5%."]}, "run_times": {"this_calculation": ["r²SCAN+U single point with independent-particle optics, 2 runs (13 atoms, 240 k-points, spin-polarised): 60 s (1 k-point for the optics, 43 empty bands) and 19 min (68 empty bands) on 16 vCPUs (AMD EPYC)."]}}